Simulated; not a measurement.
{"formula": "Co2Rh9Ir", "space_group": "P4/mmm", "property": "Mössbauer parameters", "of": {"nucleus": "193Ir"}, "method": {"name": "r²SCAN", "program": "dft", "known_error": "These runs use the DFT code's usual PAW data, as the ground state did."}, "notes": ["The hyperfine field rests on the calculated magnetic order, leaves out its orbital and dipolar parts, which can be as large, and isn't given as a value. It has hardly been tested at this nucleus, and may be several times off.", "Spin–orbit coupling is left out, which can move the gradients at and beside Ir. In our tests it moved some heavy elements' by next to nothing, and Bi's in Bi₂Se₃ by over half.", "The gradients are those of the magnetic state, whose order, uneven filling of the orbitals or slight distortion can give a site a gradient or an asymmetry that the structure's symmetry forbids.", "The remaining notes are on the crystal's structure and ground state.", "r²SCAN puts the magnetic metals Cr, Fe and Co too low in energy beside many of their compounds, so one that has been made can seem unstable, most of all where that element is among its competing phases.", "r²SCAN can give a metal moments that are too large, or that the real one lacks, and can choose the wrong order."], "structure": {"cell": {"a": 3.79, "c": 11.238}, "sites": [["Co", "2g", 0, 0, 0.3379], ["Rh", "1c", 0.5, 0.5, 0], ["Rh", "2e", 0, 0.5, 0.5], ["Rh", "2h", 0.5, 0.5, 0.3339], ["Rh", "4i", 0, 0.5, 0.1697], ["Ir", "1a", 0, 0, 0]], "relaxed_in": "r²SCAN", "starting_structure": "a calculated one from the Alexandria database"}, "values": {"sites": {"Ir": {"isomer_shift_mm_per_s": 0.68, "quadrupole_splitting_mm_per_s": -0.3, "Vzz_1e21_V_per_m2": -1.97, "asymmetry": 0, "Vzz_axis": "along c", "contact_hyperfine_field_T": null}}}, "ground_state": {"method": "r²SCAN", "program": "dft", "energy_above_hull_meV_per_atom": 32, "magnetic_order": "antiferromagnetic"}, "notes_on_the_results": {"notes": ["The parameters are for atoms at rest. Velocities are for the γ ray of 73 keV. The splitting has the sign of eQVzz, for the ground level's tabulated quadrupole moment Q of +751 mb (Stone, IAEA, INDC(NDS)-0833, 2021).", "At Ir, a coarser mesh of k-points changes the quadrupole splitting by 0.03 mm/s.", "At Ir the calculation gives a contact hyperfine field of zero.", "By Löwdin's projections in the DFT code, Ir's d orbitals hold 7.82 electrons, and dxy + dx²−y² − (dxz + dyz)/2 − dz² is −0.01, with z along the axis of Vzz. These counts move charge from anions to cations, so they compare only between sites with like neighbours, and to about 0.03 electron. A positive imbalance makes Vzz more positive, but uneven p orbitals, which aren't counted, often outweigh it.", "The isomer shift is against Ir metal, from the density at the nucleus by a straight line that is fitted to the measured shifts of 7 sites. So few sites make the known error itself unsure, and five of them are complex ions, which we calculated in salts of our own choice."]}, "run_times": {"this_property": ["r²SCAN single point with electric field gradients (24 atoms, 576 k-points, spin-polarised): 1.7 min on 16 vCPUs (Intel Xeon).", "r²SCAN single point with electric field gradients on a coarser k-mesh as a check (24 atoms, 324 k-points, spin-polarised): 2.5 min on 16 vCPUs (Intel Xeon).", "r²SCAN single point (24 atoms, 324 k-points, spin-polarised): 3.1 min on 16 vCPUs (Intel Xeon).", "Together these used 1.9 vCPU-hours."]}}